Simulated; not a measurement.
{"formula": "Hf2Pd2GaBi", "space_group": "I-42d", "property": "relaxed structure and formation energy", "method": {"name": "r²SCAN", "program": "dft", "known_error": "On alloys and other crystals with few anions or none in our tests, it missed measured formation enthalpies by 0.05 eV per atom and volumes by 1.5% on average. Its competing phases and elements may have used any of our builds. Put on one zero, their energies agreed within 0.13 meV per atom in nine of ten, but about one magnetic run in fifty ended in another state."}, "notes": ["A learned potential took the relaxation's first steps, and DFT finished it. No distortion of lower symmetry was looked for, except any that an order of spins or orbitals brings, so the crystal may be unstable against one.", "The values with spin–orbit coupling rest on a further run, with no atom moved. All the others leave it out. In our tests on four compounds of Pb, formation energies lay 0.12 eV per atom below measured enthalpies on average without the coupling, and 0.03 below with it.", "The hull is built from a list of measured and predicted phases of these elements, in the same method. Most of those were relaxed by a learned potential and then loosely by DFT, which in a few left the potential's cell as it was.", "In our tests the cohesive energies of 22 transition metals missed by 0.4 eV per atom on average, and a compound carries its elements' errors in proportion.", "Without spin–orbit coupling, which lowers free atoms of Tl, Pb, Bi and Po, the cohesive energy is too high.", "Our list of phases has no other structure of this formula, so none was compared.", "Without spin–orbit coupling, the gap in r²SCAN of a compound of Pb, Bi or Po can be far wider than the real one, as it is in PbTe and Bi₂Te₃."], "caution": "Some of these results are doubtful; see the notes after them.", "structure": {"cell": {"a": 6.305, "c": 12.529}, "sites": [["Hf", "8c", 0, 0, 0.2428], ["Pd", "8d", 0.2382, 0.25, 0.125], ["Ga", "4a", 0, 0, 0], ["Bi", "4b", 0, 0, 0.5]], "relaxed_in": "r²SCAN", "before_relaxation": {"source": "a calculated one from the Open Quantum Materials Database", "space_group": "I-42d", "cell": {"a": 6.343, "c": 12.612}, "sites": [["Hf", "8c", 0, 0, 0.2431], ["Pd", "8d", 0.2374, 0.25, 0.125], ["Ga", "4a", 0, 0, 0], ["Bi", "4b", 0, 0, 0.5]]}}, "values": {"formation_energy_eV_per_atom": -0.618, "energy_above_hull_meV_per_atom": 11, "cohesive_energy_eV_per_atom": 4.96, "band_gap_eV": 0.42, "gap_is_direct": true, "least_direct_gap_eV": 0.42, "density_g_per_cm3": 11.32, "volume_Å3_per_atom": 20.75, "magnetic_order": "none", "formation_energy_with_spin_orbit_eV_per_atom": -0.596, "band_gap_with_spin_orbit_eV": 0.41, "least_direct_gap_with_spin_orbit_eV": 0.41, "dimensions_of_bonding": 3, "is_polar": false, "nearest_neighbours_Å": {"Hf–Pd": 2.63, "Pd–Ga": 2.68, "Pd–Bi": 2.77}, "neighbours": {"Hf": "4 Pd (2 at 2.63 and 2 at 2.82 Å), 3 Ga (1 at 3.04 and 2 at 3.15 Å) and 3 Bi (2 at 3.15 and 1 at 3.22 Å)", "Pd": "4 Hf (2 at 2.63 and 2 at 2.82 Å), 2 Ga at 2.68 Å and 2 Bi at 2.77 Å", "Ga": "4 Pd at 2.68 Å and 6 Hf (2 at 3.04 and 4 at 3.15 Å)", "Bi": "4 Pd at 2.77 Å and 6 Hf (4 at 3.15 and 2 at 3.22 Å)"}, "lowest_mixture_of_other_formulas": [{"formula": "HfPdGa", "space_group": "P-62c", "share_of_atoms": 0.5, "formation_energy_eV_per_atom": -0.749, "structure_is_from": "the Materials Project"}, {"formula": "Hf3Pd4Bi4", "space_group": "I-42m", "share_of_atoms": 0.216, "formation_energy_eV_per_atom": -0.51, "structure_is_from": "our own calculations"}, {"formula": "Hf8Bi9", "space_group": "P4/nmm", "share_of_atoms": 0.167, "formation_energy_eV_per_atom": -0.245, "structure_is_by_analogy": true}, {"formula": "HfPd3", "space_group": "P6_3/mmc", "share_of_atoms": 0.118, "formation_energy_eV_per_atom": -0.881, "structure_is_from": "the Materials Project"}], "energy_above_that_mixture_meV_per_atom": 11}, "notes_on_the_results": {"notes": ["With a gap as narrow as this crystal's, r²SCAN can put the wrong valley lowest, as it does in Ge.", "The formation energy is relative to hcp Hf, fcc Pd (ferromagnetic in r²SCAN, unlike the real metal; the moments lower that metal by about 10 meV per Pd atom), α-Ga and rhombohedral Bi.", "No moments survive from a start with parallel spins.", "The band gap is direct, at Γ.", "Spin–orbit coupling changes the gap by at most a third, and on average narrows the direct gaps by under a third of the least one, so the bands are taken not to be inverted by it."]}, "run_times": {"relaxation_and_ground_state": ["The learned potential PET-MAD, first guess at the structure, which DFT may not use (12 atoms): 14 s on 4 vCPUs (AMD EPYC).", "r²SCAN single point, 4 runs (12 atoms): from 15 s (36 k-points, spin-polarised) to 29 s (6×6×6 k-mesh) on 4 vCPUs (AMD EPYC), summing to 90 s.", "r²SCAN relaxation (12 atoms, 75 k-points, 5 steps): 32 s on 4 vCPUs (AMD EPYC).", "r²SCAN single point with band energies, 2 runs (12 atoms, 5×5×5 k-mesh): 24 s (bands at 3 k-points) and 29 s (bands at 61 k-points) on 4 vCPUs (AMD EPYC).", "r²SCAN+SOC single point with band energies, 2 runs (12 atoms, 75 k-points): 21 s (bands at 9 k-points) and 28 s (with a search for the band edges over many further k-points) on 16 vCPUs (AMD EPYC).", "Together these used 26 vCPU-minutes."]}}